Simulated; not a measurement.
{"formula": "La6AgTe8", "space_group": "R-3", "property": "Bader charges", "method": {"name": "r²SCAN+rVV10, with Bader's analysis of the density", "program": "our DFT code", "known_error": "In our tests on over 100 crystals, our DFT code's and VASP's mean charges of an element differed by 0.01 e in the median, and by about 0.3 e at most, in perchlorates, where our DFT code's match a calculation with all the electrons."}, "notes": ["Sites are numbered by element in the order of the structure's list, and are given only where an element's atoms differ by 0.05 e or more.", "A Bader charge is not an oxidation state: in a salt it's usually smaller, and in an alloy it also counts how the atoms share the space.", "Our own script averages the atoms' charges, and gives any maximum of the density on a bond between two like atoms of a non-metal or metalloid to those atoms.", "Electrons between the atoms, as in an electride, count as an atom's unless the density has a maximum there.", "The values leave out spin–orbit coupling."], "caution": "The crystal's structure or ground state is in some doubt; see the notes after the results.", "structure": {"cell": {"a": 9.496, "c": 19.273}, "sites": [["Ag", "3a", 0, 0, 0], ["La", "18f", 0.004, 0.3816, 0.9229], ["Te", "6c", 0, 0, 0.3328], ["Te", "18f", 0.0062, 0.2726, 0.0905]], "relaxed_in": "r²SCAN+rVV10", "starting_structure": "a calculated one from the Alexandria database"}, "values": {"mean_charges_e": {"Ag": 0.18, "La": 1.57, "Te": -1.2}, "charges_of_unlike_sites_e": {"Te1": -1.26, "Te2": -1.19}, "mean_basin_volumes_Å3": {"Ag": 21.4, "La": 24.5, "Te": 41.7}}, "ground_state": {"method": "r²SCAN+rVV10", "program": "our DFT code", "energy_above_hull_meV_per_atom": 119, "magnetic_order": "ferromagnetic", "kind_of_order_is_decided_in_this_method": false}, "notes_on_the_results": {"notes": ["The remaining notes are on the crystal's structure and ground state.", "The magnetic order is undecided, since the lowest states are too close to rank with confidence. DFT often gives a metal weak moments that the real one lacks, so this one's may not be real."]}, "run_times": {"this_property": ["Our DFT code, r²SCAN+rVV10 single point with Bader charges (15 atoms, 6×6×6 k-mesh, spin-polarised): 2.3 min on 16 vCPUs (Intel Xeon)."]}}